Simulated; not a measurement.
{"formula": "Y2MnNiAl4", "space_group": "Amm2", "property": "orbital make-up of the electronic states", "method": {"name": "r²SCAN, with Löwdin's projections of the states", "program": "our DFT code", "known_error": "In our tests on 61 crystals, our DFT code and VASP agreed within 0.05 eV on a centre and 1 point on a share nine times in ten, but another choice of orbitals often changes a share by 10 to 60% of itself, and typically moves a centre by 0.1 eV, or by 0.3 for an early metal's d and 0.7 for a metal's p."}, "notes": ["Our DFT code projects the states on free atoms' orbitals, made orthogonal by Löwdin's method, and our own script averages over energy, so counts and shares are approximate.", "A shell's centre is the mean energy of the middle 80% of its filled states, over all its element's atoms, and its marks are the means around their 10% and 90% points. Its count includes its share of the bonds, so a formally empty shell has one too.", "Energies are from the Fermi level, and states are counted down to −12 eV, or −17 for Y 4d and Al 3p. A shell may have gaps between its marks, so its centre is a mean and needn't be a level. Weight in a distant band can pull a mark far out, and the centre too.", "Densities of states are of both spins, and are converged to about 5%, except beside narrow peaks and in dips. Those at the Fermi level are averaged over about 0.1 eV, so beside a steep edge they take in its tail.", "The rest of the states lies in shells that aren't named, such as most elements' outer s, or in no orbital, as between the atoms. Most metals' empty p shells aren't projected on, so their neighbours' counts and shares take in part of that weight.", "The d shell of Y is wide enough to take in part of the neighbours' states, so its weight in the filled states and at the Fermi level can be too high.", "The remaining notes are on the crystal's structure and ground state.", "r²SCAN can give a metal moments that are too large, or that the real one lacks, and can choose the wrong order."], "caution": "The crystal's structure or ground state is in some doubt; see the notes after the results.", "structure": {"cell": {"a": 6.837, "b": 4.19, "c": 10.313}, "sites": [["Y", "2a", 0, 0, 0], ["Y", "2b", 0.5, 0, 0.1344], ["Mn", "2a", 0, 0, 0.2779], ["Ni", "2b", 0.5, 0, 0.8574], ["Al", "4c", 0.2042, 0, 0.7173], ["Al", "4c", 0.3121, 0, 0.4178]], "relaxed_in": "r²SCAN", "starting_structure": "a calculated one from the Open Quantum Materials Database"}, "values": {"filled_shells": {"Y 4d": {"electrons_per_atom": 2.2, "centre_eV": -2.12, "lower_mark_eV": -5.6, "upper_mark_eV": -0.4}, "Mn 3d": {"electrons_per_atom": 5.7, "centre_eV": -2.85, "lower_mark_eV": -4.0, "upper_mark_eV": -0.9}, "Ni 3d": {"electrons_per_atom": 8.9, "centre_eV": -2.08, "lower_mark_eV": -3.0, "upper_mark_eV": -1.1}, "Al 3p": {"electrons_per_atom": 2.3, "centre_eV": -2.72, "lower_mark_eV": -6.2, "upper_mark_eV": -0.6}}, "states_at_the_fermi_level_per_eV_per_atom": 0.34, "mean_states_per_eV_per_atom_in_ranges_from_the_fermi_level": {"−1.5 to 0 eV": 0.67, "−0.3 to 0 eV": 0.41, "0 to 0.3 eV": 0.49, "0 to 1.5 eV": 0.56}, "shares_at_the_fermi_level_percent": {"Y 4d": 32, "Al 3p": 28, "Mn 3d": 20, "Ni 3d": 10, "the rest": 10}, "states_at_the_fermi_level_per_eV_per_atom_of_its_element": {"Y 4d": 0.44, "Mn 3d": 0.54, "Ni 3d": 0.28, "Al 3p": 0.19}}, "ground_state": {"method": "r²SCAN", "program": "our DFT code", "energy_above_hull_meV_per_atom": 69, "magnetic_order": "antiferromagnetic"}, "notes_on_the_results": {"notes": ["Within 1.5 eV of the Fermi level the density of states, per eV and atom and averaged over about 0.1 eV, is highest (0.82) at −0.85 eV. Within 1.5 eV of the Fermi level it is lowest (0.33) at −0.05 eV.", "The remaining notes are on the crystal's structure and ground state.", "Against the structure on which the magnetic orders were first compared, the lowest one's relaxation strains the crystal by up to 1.3% and shifts atoms by up to 0.05 Å."]}, "run_times": {"this_property": ["Our DFT code, r²SCAN single point with density of states (16 atoms, 243 k-points, 1,445-point k-mesh for the density of states, spin-polarised): 3.6 min on 16 vCPUs (Intel Xeon)."]}}